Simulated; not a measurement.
{"formula": "CoAs3", "space_group": "Im-3", "property": "each d shell's own U and V, and the gap and moments with them", "method": {"name": "linear response for U and V, starting from the crystal as relaxed in r²SCAN", "program": "dft", "settings": {"element": "Co"}, "run_in": "PBEsol+U+V", "as_run": ["The DFT code calculated U and V by linear response in PBEsol, without spin and with no atom moved, and repeated that until they were self-consistent."], "by_quantity": ["band gap: PBEsol with its own U and V"], "in_general": "U, the repulsion within a d shell, and V, that with the ligands' p shells, come from their occupations' response to shifted levels, self-consistently in PBEsol, on the ground state's structure and magnetic order. A U belongs to its functional and orbitals, here the 2+ ions'. Gaps missed measured ones by 0.7 eV on average. A 3d oxide's valence top can be falsely O p, as in LiCoO₂. The DFT code calculates the states, their responses and each U and V. Our own scripts take means, gaps and orbitals' shares from its outputs, and the middle of any V that it gives only as a range.", "caveats": ["U and V are calculated, but the orbitals on which they act were chosen here partly for giving gaps nearer to some measured ones, perhaps including this crystal's."]}, "notes": ["The DFT code calculated U and V by linear response in PBEsol, without spin and with no atom moved, and repeated that until they were self-consistent."], "values": {"mean_U_by_linear_response_in_eV": 8.86, "mean_V_to_the_ligands_by_linear_response_in_eV": 0.58, "band_gap_by_PBEsol+U+V_in_eV": 0, "largest_moment_of_an_atom_by_PBEsol+U+V_in_μB": 0, "d_share_of_the_valence-band_top_by_PBEsol+U+V_in_%": null}, "structure": {"cell": {"a": 8.201}, "sites": [["Co", "8c", 0.25, 0.25, 0.25], ["As", "24g", 0, 0.1507, 0.3418]], "relaxed_in": "r²SCAN", "starting_structure": "a measured one from the Crystallography Open Database"}, "notes_on_the_results": {"notes": ["U: Co 8.86 eV. V: Co–As 0.58 eV at 2.33 Å.", "Raising the d levels of one Co atom drives electrons out of its shell at 0.472 per eV with the potential held, and at 0.0960 once the other electrons have responded. U is roughly the difference of those two rates' reciprocals.", "Occupations of the natural d orbitals, out of 1: Co, 7.89 electrons, 0.94 × 3, 0.56 × 2 of each spin.", "Band gap: U and V, the same U alone and plain PBEsol all give none.", "Within 0.3 eV of the Fermi level the states are 44% As p, 37% Co d and 19% other orbitals. Here d is counted on the 2+ ions' orbitals, and the other orbitals are all the rest, such as s bands and the other cations' empty shells.", "The run has no spin, as the ground state has no moments, so its U can't open a Mott gap."]}, "run_times": {"this_calculation": ["PBEsol+U+V self-consistent Hubbard parameters by DFPT with ground states and bands (16 atoms, 54 k-points, 2-point q-mesh): 3.9 min on 16 vCPUs (AMD EPYC)."]}}